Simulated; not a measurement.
{"series": "ZrO2 with 1 Be on cation sites and 1 anion vacancy, in a cell of 32 formula units, as a (001) film", "what_changes": "the strain", "about": "These values are gathered from the members' own records, and the series may have further members that aren't given here. A pair of members is compared in the methods that have both. The methods disagree on it if two put it in opposite orders, each by more than any stated margin, and it's otherwise too close to tell if one is within that margin. Signs are counted likewise. A percentage is null where the mean size is within the margin. Agreement between methods doesn't show that they're right.", "quantities": [{"quantity": "the monoclinic (P2₁/c) phase's energy over that of the polar phase in the film's named orientation, in meV per formula unit"}, {"quantity": "the tetragonal (P4₂/nmc) phase's energy over that of the polar phase in the film's named orientation, in meV per formula unit"}, {"quantity": "the best-oriented polar phase's energy over that of the polar phase in the film's named orientation, in meV per formula unit"}, {"quantity": "the polar phase's gap, in eV", "methods_and_checks": ["DFT, from structures that the learned potential PET-MAD proposed. Each semilocal functional has its own relaxations, and any other method is a single point on those of r²SCAN+rVV10. A film is a bulk cell, strained from its own composition's stress-free polar phase. The gap counts a defect's level. The nearest checks against measurements follow. The HSE06 gap, against a film of Hf0.5Zr0.5O2: 6% too high on 1 value (mark 10%). This met our marks."], "agreement": {"margin": 0.03, "all methods": {"on_each_pair's_order": {"agree": 0, "disagree": 0}}, "r²SCAN against r²SCAN+rVV10": {"on_each_pair's_order": {"agree": 0, "disagree": 0}, "mean_difference": 0.107}, "PBEsol against r²SCAN+rVV10": {"on_each_pair's_order": {"agree": 0, "disagree": 0}, "mean_difference": -0.387, "mean_absolute_difference_as_percent_of_the_mean_size": 9.6}, "LDA against r²SCAN+rVV10": {"on_each_pair's_order": {"agree": 0, "disagree": 0}, "mean_difference": -0.413, "mean_absolute_difference_as_percent_of_the_mean_size": 10.3}, "HSE06 against r²SCAN+rVV10": {"on_each_pair's_order": {"agree": 0, "disagree": 0}, "mean_difference": 1.15, "mean_absolute_difference_as_percent_of_the_mean_size": 28.5}}}, {"quantity": "the barrier to uniform reversal by the tetragonal structure, in meV per formula unit"}, {"quantity": "the barrier to uniform reversal across the cation planes, in meV per formula unit"}, {"quantity": "the barrier on the lowest free path found, in meV per formula unit"}, {"quantity": "the polarisation that reverses by the tetragonal structure, in μC/cm²", "methods_and_checks": ["DFT, from structures that the learned potential PET-MAD proposed. Each semilocal functional has its own relaxations, and any other method is a single point on those of r²SCAN+rVV10. A film is a bulk cell, strained from its own composition's stress-free polar phase. The nearest checks against measurements follow, for r²SCAN+rVV10. The polarisation by the tetragonal route, against spontaneous ones inferred from Y-doped HfO2 films: 12% off on 3 values (mark 20%). This met our marks. That polarisation, against √3 times the remanent one of (111) HfO2 films with Ce, Y or Zr: 2.1 times as large on 5 values (mark 20%); the changes are 46% off; 2 of 2 go the right way. This missed our marks. A remanent value counts only the part of a film that is polar and switches."], "agreement": {"margin": 0.3, "all methods": {"on_each_pair's_order": {"disagree": 0}}, "PBEsol against r²SCAN+rVV10": {"on_each_pair's_order": {"disagree": 0}, "mean_difference": -0.1, "mean_absolute_difference_as_percent_of_the_mean_size": 0.5}, "LDA against r²SCAN+rVV10": {"on_each_pair's_order": {"disagree": 0}, "mean_difference": 2.63, "mean_absolute_difference_as_percent_of_the_mean_size": 5.5}, "r²SCAN against r²SCAN+rVV10": {"on_each_pair's_order": {"agree": 1, "disagree": 0}, "mean_difference": -2.15, "mean_absolute_difference_as_percent_of_the_mean_size": 4.1}}}, {"quantity": "the polarisation that reverses across the cation planes, in μC/cm²", "methods_and_checks": ["DFT, from structures that the learned potential PET-MAD proposed. Each semilocal functional has its own relaxations, and any other method is a single point on those of r²SCAN+rVV10. A film is a bulk cell, strained from its own composition's stress-free polar phase. The nearest checks against measurements follow, for r²SCAN+rVV10. The polarisation by the tetragonal route, against spontaneous ones inferred from Y-doped HfO2 films: 12% off on 3 values (mark 20%). This met our marks. That polarisation, against √3 times the remanent one of (111) HfO2 films with Ce, Y or Zr: 2.1 times as large on 5 values (mark 20%); the changes are 46% off; 2 of 2 go the right way. This missed our marks. A remanent value counts only the part of a film that is polar and switches."], "agreement": {"margin": 0.3, "all methods": {"on_each_pair's_order": {"agree": 1, "disagree": 1, "too_close_to_tell": 1}}, "r²SCAN against r²SCAN+rVV10": {"on_each_pair's_order": {"disagree": 0}, "mean_difference": 2.13}, "PBEsol against r²SCAN+rVV10": {"on_each_pair's_order": {"disagree": 0}, "mean_difference": 0.833}, "LDA against r²SCAN+rVV10": {"on_each_pair's_order": {"agree": 1, "disagree": 1, "too_close_to_tell": 1}, "mean_difference": 0.6}}}]}